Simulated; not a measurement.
{"material": "amorphous SiO₂/largely crystalline HfO₂ with an oxide layer of 50% La and 50% Lu", "family": "dipole layers between amorphous silica and largely crystalline hafnia", "design": {"dopant": "La", "codopant": "Lu", "share": 50}, "added_cations_1e14_per_cm2": {"La": 3.63, "Lu": 3.63}, "method": "Learned potentials made this structure. NEP89 quenched the two films, and PET-MAD relaxed them, and then, with every mass set to 25 u, melted the middle of the stack at 5000 K, held it at 3200 K for 4.5 ps, cooled it to 1400 K in 9 ps and then to 100 K, and relaxed it. r²SCAN at 500 eV (PAW, Γ point, dipole correction) then relaxed it for up to 12 steps, towards 0.12 eV/Å. Atoms tagged 0 stayed where the potentials put them, and those tagged 2 moved as one body. The undoped stacks' and crystalline oxides' values were calculated beforehand in the DFT code, with the same PAW files. A threshold shift is the vacuum step of a blank, which is the same stack with a layer of HfO₂, less this stack's.", "check_against_measurements": "This method missed its check: for six elements, differences between mean shifts were 0.32 V off, where 0.25 was allowed and predicting no change gives 0.44. That supports a large change's direction, and not its size. The other quantities are unchecked. No measured shift was compared for Lu.", "limits": "There is no silicon channel, gate metal or fixed charge, and the layer was put at the interface by hand. The potentials have no explicit long-range electrostatics. PET-MAD's energies favour large dipoles more than r²SCAN's do, so it probably exaggerates differences between layers. The slab's free faces can set its gap. The melt's height is fixed by an assumed volume for each oxide, which the added thickness mostly repeats.", "note": "This is one small glass. Its step scatters from glass to glass by 0.6 to 1.2 V, depending on the layer, so only the mean of many is a prediction. A state's shares are as the DFT code divides it among the atoms, and another division would give other shares.", "zero_of_the_shifts": "The blank only adds HfO₂ to HfO₂, which should shift nothing, yet its vacuum step lies 0.26 ± 0.05 V from that of the stack with no layer, for an unknown cause. So the zero of these shifts is unsure by about that much, and those from the blank were mostly more negative than the measured ones.", "threshold_shift_of_all_cells_V": {"mean": -0.413, "standard_error": 0.068, "cells": 128, "mean_from_the_stack_with_no_layer": -0.148}, "r2SCAN": {"vacuum_step_hafnia_less_silica_eV": -0.836, "slab_gap_eV": 4.126, "highest_filled_state_shares": {"O": 0.92, "Si": 0.0, "Hf": 0.02, "La": 0.04, "Lu": 0.02}, "lowest_empty_state_shares": {"O": 0.41, "Si": 0.0, "Hf": 0.58, "La": 0.01, "Lu": 0.0}, "threshold_shift_V": -0.453, "largest_force_left_eV_per_angstrom": 0.086, "dopants": {"La": {"effective_coordination_number": 5.05, "oxygen_bond_angstrom": 2.419, "share_of_its_oxygens_on_Si": 0.3, "share_of_its_oxygens_on_Hf": 0.65}, "Lu": {"effective_coordination_number": 5.37, "oxygen_bond_angstrom": 2.232, "share_of_its_oxygens_on_Si": 0.44, "share_of_its_oxygens_on_Hf": 0.5}}, "Si_O_Si_bridges": 44, "oxygens_on_one_Si": 8, "O_O_bonds": 0}, "structure_from_the_learned_potentials": {"cell_angstrom": [10.5, 10.5, 29.0], "elements": "O O O Si O Si Si Si Si O O O Si O O Si O O Si O Si O O Si O Si O Si O Si O O O O O Si O O Si O Si O O O O O O Si O O O O O O O Si O Si Si Si Si O Si O O O O O Si O O O O Hf O Hf Hf O O O O O O O O O Hf Hf O O O Hf O Hf O O O O Hf O Hf O O O Hf O Hf Hf O O O O Hf Hf Hf O Hf Hf O Hf O O O Hf Hf Hf O O O Hf O Hf O O O O O O O O Hf O O O O O La Lu O Lu La O O Lu O O La O O La O O O Lu", "tags": "10100111100101111100001100001000111111010101001000010001111010110101010022122122122221112121112222212211211121221221111211112212122111212111122211111111111111111111", "positions_angstrom": [[4.424, 5.362, 12.014], [8.64, 5.703, 7.483], [1.355, 8.28, 10.193], [5.654, 4.928, 6.673], [6.681, 10.021, 8.782], [6.141, 1.014, 8.999], [9.399, 5.415, 14.046], [3.32, 6.254, 11.222], [1.515, 4.748, 9.184], [6.353, 4.644, 8.119], [8.553, 8.902, 7.364], [9.681, 6.992, 14.023], [1.719, 0.686, 8.464], [7.039, 0.903, 11.801], [7.592, 6.385, 11.834], [0.998, 7.931, 11.73], [4.991, 0.976, 10.112], [1.177, 2.325, 12.34], [2.967, 1.622, 5.895], [2.766, 3.223, 5.584], [8.082, 9.222, 8.862], [2.188, 3.916, 7.952], [8.03, 7.9, 9.792], [0.528, 2.404, 10.864], [8.873, 7.211, 5.336], [7.969, 4.474, 8.33], [9.904, 9.843, 5.324], [2.728, 4.519, 6.537], [9.16, 4.518, 12.613], [0.227, 0.651, 5.864], [0.451, 7.987, 6.705], [4.494, 1.259, 5.401], [6.665, 3.993, 12.003], [8.89, 10.271, 9.909], [8.283, 4.6, 9.936], [2.717, 8.361, 9.326], [1.247, 1.397, 9.823], [8.107, 8.735, 12.511], [8.563, 2.838, 5.942], [4.647, 2.501, 12.127], [8.208, 5.837, 5.912], [7.4, 1.892, 9.544], [2.876, 1.287, 7.489], [4.326, 5.89, 18.502], [8.455, 3.114, 7.555], [5.592, 3.574, 5.808], [2.687, 5.209, 10.171], [9.53, 8.482, 6.151], [0.432, 0.506, 7.48], [6.58, 5.996, 5.865], [1.726, 0.815, 5.202], [3.806, 7.572, 10.314], [4.114, 5.325, 6.799], [0.811, 6.047, 8.491], [7.326, 1.817, 5.526], [8.485, 7.7, 11.346], [4.628, 10.472, 12.576], [5.382, 1.06, 11.701], [5.149, 3.996, 12.636], [1.43, 6.865, 7.239], [8.228, 1.078, 10.675], [1.761, 5.754, 6.088], [7.94, 4.812, 11.513], [0.515, 3.832, 10.075], [8.563, 4.352, 5.256], [2.139, 6.831, 12.22], [5.712, 1.647, 7.64], [2.66, 9.927, 8.965], [5.797, 2.002, 6.069], [10.035, 7.266, 11.443], [2.737, 7.598, 7.87], [9.898, 2.016, 5.56], [8.19, 3.03, 21.984], [9.664, 10.029, 23.369], [8.816, 0.846, 14.169], [9.665, 3.029, 23.369], [1.826, 8.279, 22.266], [7.062, 8.215, 20.164], [0.459, 4.777, 23.736], [2.939, 6.529, 21.981], [9.465, 1.969, 11.229], [5.66, 6.531, 21.787], [8.518, 1.28, 23.797], [3.267, 4.779, 23.795], [8.188, 6.532, 21.985], [6.243, 3.239, 17.113], [2.36, 2.926, 19.307], [10.338, 6.746, 19.407], [0.459, 8.28, 23.739], [6.636, 4.792, 20.113], [5.659, 10.029, 21.788], [0.419, 10.158, 19.683], [2.37, 2.165, 17.377], [6.055, 6.62, 19.458], [0.413, 3.028, 21.781], [5.707, 1.278, 23.744], [2.941, 3.029, 21.98], [8.519, 8.281, 23.798], [4.413, 3.028, 23.371], [1.475, 6.491, 18.276], [7.076, 1.28, 22.273], [3.266, 1.28, 23.794], [0.965, 1.44, 15.099], [9.49, 5.108, 19.997], [7.078, 4.78, 22.271], [9.387, 6.592, 17.521], [2.938, 6.702, 19.64], [5.9, 9.859, 19.513], [0.41, 10.028, 21.782], [4.247, 3.174, 18.898], [0.411, 6.53, 21.782], [8.52, 4.782, 23.796], [8.795, 8.702, 17.208], [7.074, 8.28, 22.274], [1.828, 4.777, 22.266], [3.312, 8.528, 16.684], [0.232, 1.686, 16.964], [4.591, 6.994, 16.549], [2.156, 4.825, 20.185], [4.41, 10.028, 23.372], [9.642, 8.65, 19.155], [1.243, 10.459, 17.863], [6.585, 6.497, 17.503], [6.164, 2.995, 19.288], [1.827, 1.279, 22.265], [9.664, 6.53, 23.368], [8.117, 3.164, 18.652], [5.708, 4.778, 23.741], [7.972, 5.343, 14.867], [4.411, 6.528, 23.371], [5.662, 3.028, 21.787], [3.141, 0.015, 17.101], [0.133, 4.647, 14.727], [6.656, 1.217, 20.1], [3.266, 8.279, 23.793], [9.646, 1.092, 19.893], [0.458, 1.28, 23.736], [7.004, 9.636, 17.861], [3.252, 5.664, 16.019], [0.427, 3.161, 18.504], [9.562, 3.106, 19.953], [2.938, 10.029, 21.981], [8.187, 10.03, 21.985], [5.706, 8.279, 23.746], [4.546, 8.103, 19.628], [9.174, 2.793, 16.085], [7.43, 1.018, 16.009], [8.01, 4.664, 16.986], [5.052, 3.941, 14.213], [7.195, 7.338, 14.102], [2.68, 0.66, 13.444], [1.887, 1.225, 20.195], [0.968, 9.177, 12.779], [9.629, 9.365, 14.089], [9.262, 0.274, 17.096], [4.476, 0.277, 18.454], [4.088, 3.44, 16.232], [1.59, 8.225, 20.17], [7.873, 8.89, 15.37], [1.094, 6.719, 15.944], [5.332, 7.266, 14.819], [10.478, 8.694, 15.982], [3.838, 0.91, 15.451], [10.052, 2.541, 13.948]]}, "structure_after_r2SCAN": {"cell_angstrom": [10.5, 10.5, 29.0], "elements": "O O O Si O Si Si Si Si O O O Si O O Si O O Si O Si O O Si O Si O Si O Si O O O O O Si O O Si O Si O O O O O O Si O O O O O O O Si O Si Si Si Si O Si O O O O O Si O O O O Hf O Hf Hf O O O O O O O O O Hf Hf O O O Hf O Hf O O O O Hf O Hf O O O Hf O Hf Hf O O O O Hf Hf Hf O Hf Hf O Hf O O O Hf Hf Hf O O O Hf O Hf O O O O O O O O Hf O O O O O La Lu O Lu La O O Lu O O La O O La O O O Lu", "tags": "10100111100101111100001100001000111111010101001000010001111010110101010022122122122221112121112222212211211121221221111211112212122111212111122211111111111111111111", "positions_angstrom": [[4.422, 5.34, 11.976], [8.64, 5.703, 7.483], [1.35, 8.277, 10.163], [5.654, 4.928, 6.673], [6.681, 10.021, 8.782], [6.159, 1.022, 8.99], [9.387, 5.4, 13.936], [3.317, 6.236, 11.198], [1.506, 4.744, 9.176], [6.353, 4.644, 8.119], [8.553, 8.902, 7.364], [9.696, 6.964, 13.879], [1.719, 0.686, 8.464], [6.994, 0.877, 11.755], [7.564, 6.347, 11.758], [0.956, 7.87, 11.675], [4.974, 1.047, 10.058], [1.178, 2.348, 12.3], [2.967, 1.622, 5.895], [2.766, 3.223, 5.584], [8.082, 9.222, 8.862], [2.188, 3.916, 7.952], [7.998, 7.868, 9.73], [0.512, 2.405, 10.838], [8.873, 7.211, 5.336], [7.969, 4.474, 8.33], [9.904, 9.843, 5.324], [2.728, 4.519, 6.537], [9.147, 4.478, 12.526], [0.227, 0.651, 5.864], [0.451, 7.987, 6.705], [4.494, 1.259, 5.401], [6.643, 3.937, 11.868], [8.898, 10.249, 9.91], [8.323, 4.579, 9.903], [2.722, 8.361, 9.322], [1.236, 1.382, 9.821], [8.12, 8.709, 12.406], [8.563, 2.838, 5.942], [4.625, 2.474, 12.146], [8.208, 5.837, 5.912], [7.433, 1.88, 9.524], [2.876, 1.287, 7.489], [4.283, 5.862, 18.271], [8.455, 3.114, 7.555], [5.592, 3.574, 5.808], [2.689, 5.188, 10.152], [9.53, 8.482, 6.151], [0.432, 0.506, 7.48], [6.58, 5.996, 5.865], [1.726, 0.815, 5.202], [3.8, 7.562, 10.307], [4.114, 5.325, 6.799], [0.811, 6.047, 8.491], [7.326, 1.817, 5.526], [8.479, 7.648, 11.267], [4.558, 10.416, 12.426], [5.342, 1.05, 11.647], [5.164, 3.98, 12.58], [1.43, 6.865, 7.239], [8.22, 1.053, 10.672], [1.761, 5.754, 6.088], [7.924, 4.777, 11.454], [0.493, 3.822, 10.042], [8.563, 4.352, 5.256], [2.105, 6.788, 12.177], [5.712, 1.647, 7.64], [2.666, 9.931, 8.969], [5.797, 2.002, 6.069], [10.02, 7.184, 11.317], [2.737, 7.598, 7.87], [9.898, 2.016, 5.56], [8.158, 3.0, 21.75], [9.632, 9.999, 23.135], [8.689, 0.838, 14.02], [9.634, 2.999, 23.135], [1.795, 8.249, 22.032], [7.011, 8.187, 19.927], [0.428, 4.747, 23.502], [2.908, 6.499, 21.747], [9.459, 1.948, 11.228], [5.629, 6.501, 21.553], [8.487, 1.25, 23.563], [3.236, 4.749, 23.561], [8.156, 6.502, 21.751], [6.202, 3.18, 16.934], [2.305, 2.891, 19.104], [10.283, 6.67, 19.204], [0.427, 8.25, 23.505], [6.584, 4.777, 19.879], [5.628, 9.999, 21.554], [0.382, 10.087, 19.466], [2.303, 2.135, 17.173], [6.009, 6.597, 19.216], [0.381, 2.998, 21.547], [5.676, 1.249, 23.51], [2.91, 2.999, 21.746], [8.487, 8.251, 23.564], [4.382, 2.998, 23.137], [1.426, 6.452, 18.06], [7.045, 1.25, 22.039], [3.234, 1.25, 23.56], [0.842, 1.272, 14.945], [9.441, 5.047, 19.837], [7.046, 4.75, 22.037], [9.303, 6.499, 17.37], [2.889, 6.666, 19.406], [5.828, 9.833, 19.302], [0.379, 9.998, 21.548], [4.19, 3.165, 18.697], [0.379, 6.5, 21.548], [8.488, 4.752, 23.562], [8.706, 8.626, 17.06], [7.043, 8.251, 22.04], [1.797, 4.748, 22.032], [3.25, 8.546, 16.466], [0.156, 1.606, 16.822], [4.545, 7.032, 16.339], [2.104, 4.798, 19.959], [4.379, 9.999, 23.138], [9.594, 8.581, 18.978], [1.203, 10.408, 17.664], [6.542, 6.535, 17.261], [6.107, 2.963, 19.102], [1.796, 1.25, 22.031], [9.632, 6.5, 23.134], [8.063, 3.122, 18.477], [5.676, 4.749, 23.507], [7.942, 5.339, 14.718], [4.379, 6.498, 23.137], [5.631, 2.998, 21.553], [3.093, 0.032, 16.902], [0.088, 4.613, 14.648], [6.611, 1.183, 19.884], [3.234, 8.249, 23.559], [9.623, 1.041, 19.639], [0.427, 1.25, 23.502], [6.917, 9.635, 17.642], [3.236, 5.688, 15.791], [0.374, 3.132, 18.314], [9.512, 3.051, 19.765], [2.907, 10.0, 21.748], [8.156, 10.0, 21.751], [5.675, 8.249, 23.512], [4.499, 8.09, 19.366], [9.125, 2.754, 15.946], [7.32, 0.98, 15.912], [8.002, 4.617, 16.812], [5.176, 3.987, 14.157], [7.136, 7.311, 13.952], [2.613, 0.579, 13.313], [1.858, 1.18, 19.968], [0.908, 9.122, 12.711], [9.577, 9.394, 14.017], [9.196, 0.2, 16.932], [4.433, 0.289, 18.24], [4.059, 3.452, 16.095], [1.569, 8.201, 19.941], [7.816, 8.832, 15.22], [1.072, 6.702, 15.748], [5.246, 7.351, 14.599], [10.392, 8.636, 15.88], [3.814, 0.936, 15.272], [9.963, 2.492, 13.849]]}, "run_times": ["melt and quench of 2 cells with the learned potential PET-MAD, 64 runs (164 atoms): 2,017 to 5,329 s each on 4 vCPUs (AMD EPYC, Intel Xeon).", "r²SCAN relaxation, 128 runs (164 atoms): 129 to 757 s each on 16 vCPUs (AMD EPYC, Intel Xeon).", "HSE06 single point, 4 runs (164 atoms): 446 to 732 s each on 16 vCPUs (AMD EPYC, Intel Xeon)."]}